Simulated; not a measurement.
{"formula": "Na2Sc2NpS6", "space_group": "C2/m", "property": "electric field gradients and quadrupole couplings", "method": {"name": "r²SCAN", "program": "dft", "known_error": "In our tests on 74 crystals, none a known magnet or with a U, 83 quadrupole couplings lay typically 10% from the measured ones, but small ones can be far off, and in four salts with nearly degenerate d orbitals Fe's Mössbauer splittings were mostly 1.6 to 3 times too large."}, "notes": ["The gradients are for atoms at rest. Vzz is the tensor's principal value of largest size. A coupling is the size of eQVzz/h, for the isotope's tabulated quadrupole moment Q (Stone, IAEA, INDC(NDS)-0833, 2021). A site's number counts its element's sites in the structure's order.", "Spin–orbit coupling is left out, which can move the gradients at and beside Np. In our tests it moved some heavy elements' by next to nothing, and Bi's in Bi₂Se₃ by over half.", "The gradients are those of the magnetic state, whose order, uneven filling of the orbitals or slight distortion can give a site a gradient or an asymmetry that the structure's symmetry forbids. Where it makes a site's atoms differ, the largest is given. An NQR line leaves out the hyperfine field of that order, which would split it.", "The remaining notes are on the crystal's structure and ground state.", "A partly filled 5f shell has several states in r²SCAN, and a calculation can end in one that is up to 0.1 eV per atom above the lowest, with another gap and another ranking of the magnetic orders.", "The ground state's moments on neptunium are the spins alone, without the orbital moments that spin–orbit coupling brings. The real moments on neptunium, and their order, may be quite different, or they may vanish.", "r²SCAN puts the filled 5f levels of neptunium too high and the empty ones too low, so the real gap may be much wider than r²SCAN's.", "With spin–orbit coupling a gap in r²SCAN is usually too narrow, so it needn't be nearer the real one than the gap without.", "r²SCAN can choose the wrong magnetic order, or give one to a crystal that really has none."], "values": {"sites": {"Na": {"Vzz_1e21_V_per_m2": -0.27, "asymmetry": 0.15, "Vzz_axis": "at 45° to its shortest bond (to S)", "isotope": "23Na", "quadrupole_coupling_size_MHz": 0.68, "highest_NQR_line_MHz": 0.341}, "Sc": {"Vzz_1e21_V_per_m2": 0.61, "asymmetry": 0.42, "isotope": "45Sc", "quadrupole_coupling_size_MHz": 3.22, "highest_NQR_line_MHz": 0.677}, "Np": {"Vzz_1e21_V_per_m2": null}, "S1": {"Vzz_1e21_V_per_m2": -1.69, "asymmetry": 0.29, "isotope": "33S", "quadrupole_coupling_size_MHz": 2.83, "highest_NQR_line_MHz": 1.43}, "S2": {"Vzz_1e21_V_per_m2": 1.13, "asymmetry": 0.44, "isotope": "33S", "quadrupole_coupling_size_MHz": 1.89, "highest_NQR_line_MHz": 0.977}}}, "structure": {"cell": {"a": 6.606, "b": 11.509, "c": 7.016, "beta": 108.36}, "sites": [["Na", "4g", 0, 0.1667, 0], ["Sc", "4h", 0, 0.3335, 0.5], ["Np", "2c", 0, 0, 0.5], ["S", "4i", 0.2692, 0, 0.2838], ["S", "8j", 0.2408, 0.1727, 0.7152]], "relaxed_in": "r²SCAN", "starting_structure": "a calculated one from the Alexandria database"}, "ground_state": {"method": "r²SCAN", "program": "dft", "energy_above_hull_meV_per_atom": 19, "magnetic_order": "antiferromagnetic"}, "notes_on_the_results": {"notes": ["In 10²¹ V/m², Vzz comes out as +17.1 (asymmetry 0.18) at Np. That isn't given as a value, since the f shell may be partly filled, and this calculation can't be relied on for which of its orbitals are filled."]}, "run_times": {"this_property": ["r²SCAN single point with electric field gradients (22 atoms, 96 k-points, spin-polarised): 87 s on 16 vCPUs (Intel Xeon)."]}}